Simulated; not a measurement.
{"subject": "A step of wet etching: the Si–O bond of Si(CH₃)F₂–OSiH₃, attacked in water by HF, with 3 further water molecules", "context": "The cluster is a free molecule that stands for one site of a low-k organosilicate, with no lattice to hold it. The etchant is met in dilute HF. Clusters and etchants are crossed systematically, so this needn't be a workable etch, and one step's rate isn't a film's etch rate.", "cluster_smiles": "C[Si:1](F)(F)[O:2][SiH3]", "etchant_smiles": "[FH:3]", "numbered_atoms": "1 is the centre, 2 leaves it, and 3 or an atom like it attacks. Protons on N, O, S and halogens are free to move, so the names are of the starting forms.", "total_charge": 0, "method": {"search": "A learned potential (OrbMol-v2), with a correction for the solvent that we fitted to DFT, searched at random for the complexes, intermediates and saddles, with protons passing directly or by way of the other molecules. It kept only paths on which the named etchant breaks the named bond, though a water may bind the centre too, and which leave the cluster's other bonds whole. So an attack by another of the molecules, on another bond or on a capping group may be faster. Most of that search ran on a quicker network that we taught to copy the potential, which then refined the lowest. All structures are closed shells, so no path by way of radicals, or of the solid's own electrons and holes, was searched.", "structures_and_vibrations": "B3LYP-D4 in PySCF, in a C-PCM continuum of water with SMD's radii (but at least 2 Å for metals), then converged the lowest candidates, followed each saddle downhill to both its ends by relaxations in short steps, and gave the vibrations, by differences of its forces. Its basis is def2-SVP on H to F, and def2-TZVP on heavier atoms without the main groups' f functions, with diffuse functions on N, chalcogens and halogens. Every structure, vibration and energy here is from DFT or beyond. ", "energies": "Final energies are single points by PySCF, in the def2-TZVPD basis with density fitting, in SMD's continuum of water at 25 °C, with SMD18's radii for Br and I and at least 2 Å for each metal. Elements past Kr have def2's scalar-relativistic core potentials, and there is no other relativity, no spin–orbit coupling and no counterpoise correction. The second continuum is C-PCM, with 1.2 times the van der Waals radii (1.32 Å for H, and at least 2.4 Å for metals) and no surface tensions. The values in a vacuum are on the same structures. There most ions with two or more negative charges don't bind their last electrons, which only the basis holds in. CCSD(T) is a composite estimate of its basis limit in a vacuum, with ωB97M-V's solvation energy added: Hartree–Fock in quadruple zeta, MP2's correlation extrapolated from triple and quadruple zeta (both by PySCF), and Psi4's DLPNO-CCSD(T) less its local MP2 in triple zeta, with its normal cut-offs, but for a tight one on pairs and looser ones on triples. The bases are jun-cc-pV(n+d)Z for H, B to F and Al to Cl, cc-pwCVnZ for the d block, and aug-cc-pwCVnZ less its highest diffuse shell for the heavier p block, with core potentials from Cu on. The d block's outer cores and the heavier p block's d shells are correlated, and other cores are frozen. On 14 small reactions of ours, the local approximation was 0.014 eV (0.6% of their mean size) from canonical CCSD(T) on average, and at most 0.04 eV (3%), and bound every complex a little too weakly.", "charges_and_bond_orders": "Charges, Wiberg's bond orders (both in intrinsic atomic orbitals) and frontier levels are ωB97M-V's in SMD. Atoms are numbered by their lines in that point's own structure, and angles are in degrees.", "free_energies": "A free energy adds to each method's energy the zero-point and thermal terms of a rigid rotor and harmonic oscillator, with Grimme's free-rotor entropy for soft modes, at 1 mol/L. Each state is the lowest arrangement that was found for it, with no symmetry number or entropy of conformers, so values are for one bond. Changes of conformer and of hydrogen bonds, the moves of protons away from an intermediate's centre or within the reactants' and products' complexes, and a metal's uptake of water are all taken to be fast.", "barriers_and_rates": "The barrier is the largest rise in free energy along the path, from the separate reactants, their complex, or any intermediate that is reached before that rise's top. B3LYP-D4, with estimated thermal terms, judges which minima off the path are so reached. But where such a minimum seemed deep enough to raise the barrier, and its way in lay within about 30 kJ/mol of that top, ωB97M-V at 25 °C settles it for all methods. Every method's barrier is along the path that is lowest by ωB97M-V, which needn't be its own lowest. Rates are Eyring's, with no tunnelling or recrossing. The continuum is that of pure water at 25 °C at every temperature, which is a rough stand-in for a hot or concentrated bath, and its own entropy is counted in the energy. Bringing molecules together costs a gas's entropy here, so a barrier from the separate reactants probably grows too fast with temperature, by roughly 15 kJ/mol in 100 K, and these rates give no reliable activation energy."}, "known_errors": "These calculations missed their check against measurements, in every method. On 31 measured rates of molecules in water, ωB97M-V's barriers are 13 kJ/mol (17%) off on average, which is over a hundredfold in rate. It orders 49 of 53 clearly different pairs of molecules' rates rightly, but its differences are about as far off as the measured ones are large. Against 19 etch rates of Si, Ge and their compounds, each taken as one site's barrier, it's 27 kJ/mol (30%) off, and orders only 16 of 21 clear pairs rightly, so it doesn't predict selectivities. Its 22 activation energies are 30 kJ/mol (51%) too low on average. No molecule tested an oxidation, fluoride's attack on Si, or any bond of Si or Ge but Si–O, and nothing tested HfO₂, ZrO₂, a low-k film or any III–V compound but AlN. For Si–O bonds, ωB97M-V's barriers are 13 kJ/mol (19%) too high on average for four methylsiloxanes with H₃O⁺ and OH⁻, but 30 (30%) too low against six etch rates of silica. In our own tests, three new searches in place of the one, with an earlier and less thorough way of following them up, moved 102 barriers by 4 kJ/mol (6%) on average, 13 of them by over 10, and by at most 26. Converging and vibrating the structures again in a triple-zeta basis on every atom moved 21 smaller cases' barriers by 1.2 kJ/mol (1.4%) on average, and by at most 4. The forces leave out the grid's response. Adding it, on a finer grid, moved 34 structures' free energies by 0.3 kJ/mol on average (0.4% of a typical barrier), and by at most 3.", "separate_reactants": {"about": "The zero of every level is the cluster alone at 1 mol/L, and the etchant together with its waters at 1 mol/L, each in the continuum.", "cluster": {"centre": "Si2", "centre's_charge": 1.97, "centre's_neighbours": [{"atoms": "Si2–O5", "group": "O(Si), which leaves", "length_ang": 1.605, "bond_order": 0.78, "charge": -1.02, "hydrogen_bonds_accepted": 0}, {"atoms": "Si2–C1", "group": "CH₃", "length_ang": 1.823, "bond_order": 0.83, "charge": -0.95, "angle_from_the_leaving_atom": 114}, {"atoms": "Si2–F3", "group": "F", "length_ang": 1.613, "bond_order": 0.63, "charge": -0.58, "hydrogen_bonds_accepted": 0, "angle_from_the_leaving_atom": 108}, {"atoms": "Si2–F4", "group": "F", "length_ang": 1.613, "bond_order": 0.63, "charge": -0.58, "hydrogen_bonds_accepted": 0, "angle_from_the_leaving_atom": 108}], "highest_filled_eV": -11.465, "lowest_empty_eV": 0.799}, "etchant_with_its_waters": {"molecules": "HF + 3 H₂O", "highest_filled_eV": -11.694}}, "mechanism": "associative: the centre takes a new group, and the bond breaks afterwards", "lowest_path_found": [{"point": "the reactants' complex", "molecules": "Si₂CH₆OF₂ + HF + 3 H₂O", "free_energy_at_25_C_kJ_per_mol": {"ωB97M-V": 34.0, "PBE0-D3(BJ)": 33.1, "r²SCAN-D4": 31.8, "LC-ωPBE-D3(BJ)": 34.7, "CCSD(T)": 37.0, "ωB97M-V in C-PCM": 38.4}, "energy_without_thermal_terms_by_ωB97M-V_kJ_per_mol": -18.5, "centre": "Si2", "centre's_charge": 1.96, "centre's_neighbours": [{"atoms": "Si2–O5", "group": "O(Si), which leaves", "length_ang": 1.602, "bond_order": 0.78, "charge": -1.01, "hydrogen_bonds_accepted": 0}, {"atoms": "Si2–C1", "group": "CH₃", "length_ang": 1.821, "bond_order": 0.84, "charge": -0.95, "angle_from_the_leaving_atom": 115}, {"atoms": "Si2–F3", "group": "F", "length_ang": 1.619, "bond_order": 0.62, "charge": -0.57, "hydrogen_bonds_accepted": 1, "angle_from_the_leaving_atom": 108}, {"atoms": "Si2–F4", "group": "F", "length_ang": 1.612, "bond_order": 0.64, "charge": -0.58, "hydrogen_bonds_accepted": 0, "angle_from_the_leaving_atom": 108}]}, {"point": "saddle 1", "what": "Between the two ends of its descents, Si2–F7 forms, H17 moves from F7 to O8 and H19 moves from O8 to O10.", "unstable_mode_per_cm": "215i", "that_mode_mostly_changes": ["Si2–F7", "F7–H17", "O8–H17"], "free_energy_at_25_C_kJ_per_mol": {"ωB97M-V": 51.8, "PBE0-D3(BJ)": 56.0, "r²SCAN-D4": 47.3, "LC-ωPBE-D3(BJ)": 54.3, "CCSD(T)": 63.7, "ωB97M-V in C-PCM": 60.1}, "energy_without_thermal_terms_by_ωB97M-V_kJ_per_mol": -5.9, "centre": "Si2", "centre's_charge": 1.91, "centre's_neighbours": [{"atoms": "Si2–O5", "group": "O(Si), which leaves", "length_ang": 1.643, "bond_order": 0.72, "charge": -1.0, "hydrogen_bonds_accepted": 1}, {"atoms": "Si2–C1", "group": "CH₃", "length_ang": 1.841, "bond_order": 0.82, "charge": -0.93, "angle_from_the_leaving_atom": 121}, {"atoms": "Si2–F3", "group": "F", "length_ang": 1.651, "bond_order": 0.57, "charge": -0.62, "hydrogen_bonds_accepted": 0, "angle_from_the_leaving_atom": 97}, {"atoms": "Si2–F4", "group": "F", "length_ang": 1.62, "bond_order": 0.63, "charge": -0.58, "hydrogen_bonds_accepted": 0, "angle_from_the_leaving_atom": 114}, {"atoms": "Si2–F7", "group": "F", "length_ang": 2.218, "bond_order": 0.19, "charge": -0.6, "hydrogen_bonds_accepted": 1, "angle_from_the_leaving_atom": 82}], "other_changing_bonds": [{"atoms": "F7–H17", "length_ang": 1.223, "bond_order": 0.33}, {"atoms": "O8–H17", "length_ang": 1.135, "bond_order": 0.49}, {"atoms": "O8–H19", "length_ang": 1.031, "bond_order": 0.64}, {"atoms": "O10–H19", "length_ang": 1.529, "bond_order": 0.19}]}, {"point": "intermediate 1", "what": "an adduct", "molecules": "Si₂CH₆OF₃⁻ + H₃O⁺ + 2 H₂O", "free_energy_at_25_C_kJ_per_mol": {"ωB97M-V": 42.1, "PBE0-D3(BJ)": 45.1, "r²SCAN-D4": 35.3, "LC-ωPBE-D3(BJ)": 44.3, "CCSD(T)": 52.5, "ωB97M-V in C-PCM": 55.4}, "energy_without_thermal_terms_by_ωB97M-V_kJ_per_mol": -20.5, "centre": "Si2", "centre's_charge": 1.9, "centre's_neighbours": [{"atoms": "Si2–O5", "group": "O(Si), which leaves", "length_ang": 1.687, "bond_order": 0.66, "charge": -1.0, "hydrogen_bonds_accepted": 1}, {"atoms": "Si2–C1", "group": "CH₃", "length_ang": 1.863, "bond_order": 0.78, "charge": -0.94, "angle_from_the_leaving_atom": 122}, {"atoms": "Si2–F3", "group": "F", "length_ang": 1.73, "bond_order": 0.48, "charge": -0.65, "hydrogen_bonds_accepted": 0, "angle_from_the_leaving_atom": 90}, {"atoms": "Si2–F4", "group": "F", "length_ang": 1.652, "bond_order": 0.6, "charge": -0.6, "hydrogen_bonds_accepted": 0, "angle_from_the_leaving_atom": 117}, {"atoms": "Si2–F7", "group": "F", "length_ang": 1.758, "bond_order": 0.45, "charge": -0.62, "hydrogen_bonds_accepted": 1, "angle_from_the_leaving_atom": 88}]}, {"point": "saddle 2", "what": "Between the two ends of its descents, H21 moves from O8 to O5.", "unstable_mode_per_cm": "530i", "that_mode_mostly_changes": ["O5–H21", "O8–H21"], "free_energy_at_25_C_kJ_per_mol": {"ωB97M-V": 52.0, "PBE0-D3(BJ)": 52.5, "r²SCAN-D4": 45.0, "LC-ωPBE-D3(BJ)": 52.4, "CCSD(T)": 60.2, "ωB97M-V in C-PCM": 62.0}, "energy_without_thermal_terms_by_ωB97M-V_kJ_per_mol": -4.1, "centre": "Si2", "centre's_charge": 1.92, "centre's_neighbours": [{"atoms": "Si2–O5", "group": "O(Si), which leaves", "length_ang": 1.865, "bond_order": 0.43, "charge": -0.93, "hydrogen_bonds_accepted": 1}, {"atoms": "Si2–C1", "group": "CH₃", "length_ang": 1.854, "bond_order": 0.8, "charge": -0.93, "angle_from_the_leaving_atom": 92}, {"atoms": "Si2–F3", "group": "F", "length_ang": 1.654, "bond_order": 0.58, "charge": -0.58, "hydrogen_bonds_accepted": 1, "angle_from_the_leaving_atom": 86}, {"atoms": "Si2–F4", "group": "F", "length_ang": 1.692, "bond_order": 0.54, "charge": -0.64, "hydrogen_bonds_accepted": 0, "angle_from_the_leaving_atom": 171}, {"atoms": "Si2–F7", "group": "F", "length_ang": 1.649, "bond_order": 0.59, "charge": -0.58, "hydrogen_bonds_accepted": 0, "angle_from_the_leaving_atom": 86}], "other_changing_bonds": [{"atoms": "O5–H21", "length_ang": 1.228, "bond_order": 0.39}, {"atoms": "O8–H21", "length_ang": 1.189, "bond_order": 0.44}]}, {"point": "intermediate 2", "what": "an adduct", "molecules": "Si₂CH₇OF₃ + 3 H₂O", "free_energy_at_25_C_kJ_per_mol": {"ωB97M-V": 46.4, "PBE0-D3(BJ)": 51.0, "r²SCAN-D4": 45.9, "LC-ωPBE-D3(BJ)": 50.0, "CCSD(T)": 51.4, "ωB97M-V in C-PCM": 51.9}, "energy_without_thermal_terms_by_ωB97M-V_kJ_per_mol": -11.8, "centre": "Si2", "centre's_charge": 1.94, "centre's_neighbours": [{"atoms": "Si2–O5", "group": "OH(Si), which leaves", "length_ang": 1.976, "bond_order": 0.35, "charge": -0.86, "hydrogen_bonds_accepted": 0}, {"atoms": "Si2–C1", "group": "CH₃", "length_ang": 1.846, "bond_order": 0.81, "charge": -0.94, "angle_from_the_leaving_atom": 89}, {"atoms": "Si2–F3", "group": "F", "length_ang": 1.639, "bond_order": 0.6, "charge": -0.57, "hydrogen_bonds_accepted": 1, "angle_from_the_leaving_atom": 85}, {"atoms": "Si2–F4", "group": "F", "length_ang": 1.67, "bond_order": 0.56, "charge": -0.63, "hydrogen_bonds_accepted": 0, "angle_from_the_leaving_atom": 172}, {"atoms": "Si2–F7", "group": "F", "length_ang": 1.635, "bond_order": 0.6, "charge": -0.58, "hydrogen_bonds_accepted": 0, "angle_from_the_leaving_atom": 83}]}, {"point": "saddle 3", "what": "Between the two ends of its descents, Si2–O5 breaks.", "unstable_mode_per_cm": "123i", "that_mode_mostly_changes": ["Si2–O5"], "free_energy_at_25_C_kJ_per_mol": {"ωB97M-V": 47.1, "PBE0-D3(BJ)": 53.9, "r²SCAN-D4": 48.7, "LC-ωPBE-D3(BJ)": 54.0, "CCSD(T)": 51.4, "ωB97M-V in C-PCM": 50.9}, "energy_without_thermal_terms_by_ωB97M-V_kJ_per_mol": -10.6, "centre": "Si2", "centre's_charge": 1.96, "centre's_neighbours": [{"atoms": "Si2–O5", "group": "OH(Si), which leaves", "length_ang": 2.263, "bond_order": 0.21, "charge": -0.88, "hydrogen_bonds_accepted": 0}, {"atoms": "Si2–C1", "group": "CH₃", "length_ang": 1.835, "bond_order": 0.84, "charge": -0.94, "angle_from_the_leaving_atom": 84}, {"atoms": "Si2–F3", "group": "F", "length_ang": 1.621, "bond_order": 0.62, "charge": -0.57, "hydrogen_bonds_accepted": 1, "angle_from_the_leaving_atom": 81}, {"atoms": "Si2–F4", "group": "F", "length_ang": 1.616, "bond_order": 0.63, "charge": -0.57, "hydrogen_bonds_accepted": 0, "angle_from_the_leaving_atom": 79}, {"atoms": "Si2–F7", "group": "F", "length_ang": 1.64, "bond_order": 0.59, "charge": -0.61, "hydrogen_bonds_accepted": 0, "angle_from_the_leaving_atom": 173}]}, {"point": "the products' complex", "molecules": "SiCH₃F₃ + SiH₄O + 3 H₂O", "free_energy_at_25_C_kJ_per_mol": {"ωB97M-V": 32.0, "PBE0-D3(BJ)": 35.7, "r²SCAN-D4": 30.8, "LC-ωPBE-D3(BJ)": 37.9, "CCSD(T)": 32.8, "ωB97M-V in C-PCM": 36.9}, "energy_without_thermal_terms_by_ωB97M-V_kJ_per_mol": -21.2, "centre": "Si2", "centre's_charge": 2.02, "centre's_neighbours": [{"atoms": "Si2–O5", "group": "OH(Si), which leaves", "length_ang": 3.187, "bond_order": 0, "charge": -0.89, "hydrogen_bonds_accepted": 1}, {"atoms": "Si2–C1", "group": "CH₃", "length_ang": 1.816, "bond_order": 0.85, "charge": -0.96}, {"atoms": "Si2–F3", "group": "F", "length_ang": 1.599, "bond_order": 0.65, "charge": -0.57, "hydrogen_bonds_accepted": 0}, {"atoms": "Si2–F4", "group": "F", "length_ang": 1.598, "bond_order": 0.65, "charge": -0.57, "hydrogen_bonds_accepted": 0}, {"atoms": "Si2–F7", "group": "F", "length_ang": 1.605, "bond_order": 0.65, "charge": -0.58, "hydrogen_bonds_accepted": 0}]}], "barrier": {"at_25_C_kJ_per_mol": {"ωB97M-V": 52.0, "PBE0-D3(BJ)": 56.0, "r²SCAN-D4": 48.7, "LC-ωPBE-D3(BJ)": 54.3, "CCSD(T)": 63.7, "ωB97M-V in C-PCM": 62.0}, "range_over_the_methods_kJ_per_mol": 15.0, "that_range_as_percent_of_ωB97M-V's_barrier": 29, "by_ωB97M-V_it_runs": "from the separate reactants to saddle 2", "its_parts_by_ωB97M-V_kJ_per_mol": {"energy_in_a_vacuum": 28.9, "the_continuum": -33.0, "zero_point_energy": 2.3, "thermal_enthalpy": -1.3, "minus_T_times_entropy": 55.2}, "the_same_rise_by_the_structures'_B3LYP-D4_kJ_per_mol": 62.6}, "rates": [{"celsius": 25, "barrier_by_ωB97M-V_kJ_per_mol": 52.0, "log10_of_the_rate_per_second_with_1_mol_per_L_of_etchant": {"ωB97M-V": 3.7, "PBE0-D3(BJ)": 3.0, "r²SCAN-D4": 4.3, "LC-ωPBE-D3(BJ)": 3.3, "CCSD(T)": 1.6, "ωB97M-V in C-PCM": 1.9}, "log10_of_the_dilute_rate_constant_from_the_separate_reactants_by_ωB97M-V_L_per_mol_s": 3.7}, {"celsius": 80, "barrier_by_ωB97M-V_kJ_per_mol": 62.4, "log10_of_the_rate_per_second_with_1_mol_per_L_of_etchant": {"ωB97M-V": 3.6, "PBE0-D3(BJ)": 3.0, "r²SCAN-D4": 4.3, "LC-ωPBE-D3(BJ)": 3.3, "CCSD(T)": 1.9, "ωB97M-V in C-PCM": 2.2}}], "another_path": {"mechanism": "associative: the centre takes a new group, and the bond breaks afterwards", "points": ["the reactants' complex", "saddle 1", "intermediate 1", {"point": "saddle 4", "what": "Between the two ends of its descents, Si2–O5 breaks and H21 moves from O8 to O5.", "unstable_mode_per_cm": "582i", "that_mode_mostly_changes": ["O5–H21", "O8–H21"], "free_energy_at_25_C_kJ_per_mol": {"ωB97M-V": 55.3, "PBE0-D3(BJ)": 55.9, "r²SCAN-D4": 48.6, "LC-ωPBE-D3(BJ)": 55.9, "CCSD(T)": 63.2, "ωB97M-V in C-PCM": 62.4}, "energy_without_thermal_terms_by_ωB97M-V_kJ_per_mol": 2.4, "centre": "Si2", "centre's_charge": 1.92, "centre's_neighbours": [{"atoms": "Si2–O5", "group": "OH(Si), which leaves", "length_ang": 1.893, "bond_order": 0.42, "charge": -0.92, "hydrogen_bonds_accepted": 0}, {"atoms": "Si2–C1", "group": "CH₃", "length_ang": 1.856, "bond_order": 0.8, "charge": -0.94, "angle_from_the_leaving_atom": 92}, {"atoms": "Si2–F3", "group": "F", "length_ang": 1.653, "bond_order": 0.58, "charge": -0.58, "hydrogen_bonds_accepted": 1, "angle_from_the_leaving_atom": 86}, {"atoms": "Si2–F4", "group": "F", "length_ang": 1.691, "bond_order": 0.53, "charge": -0.64, "hydrogen_bonds_accepted": 0, "angle_from_the_leaving_atom": 172}, {"atoms": "Si2–F7", "group": "F", "length_ang": 1.635, "bond_order": 0.61, "charge": -0.59, "hydrogen_bonds_accepted": 0, "angle_from_the_leaving_atom": 85}], "other_changing_bonds": [{"atoms": "O5–H21", "length_ang": 1.204, "bond_order": 0.42}, {"atoms": "O8–H21", "length_ang": 1.216, "bond_order": 0.41}]}, "the products' complex"], "barrier_at_25_C_kJ_per_mol": {"ωB97M-V": 55.3, "PBE0-D3(BJ)": 56.0, "r²SCAN-D4": 48.6, "LC-ωPBE-D3(BJ)": 55.9, "CCSD(T)": 63.7, "ωB97M-V in C-PCM": 62.4}}, "net_reaction": {"about": "That bond's reaction with the neutral reagent, between separate molecules in the continuum with no explicit water, each at 1 mol/L but for water, which is pure. Against eight measured equilibria, ωB97M-V's net reactions are 28 kJ/mol (109%) too favourable for the four in which HF replaces a borate's OH, and 6 (47%) off on average for the rest. Against the NBS tables (Wagman et al., J. Phys. Chem. Ref. Data 11, Suppl. 2, 1982), ωB97M-V in SMD hydrates a lone HF 14 kJ/mol (43%) too weakly, and a water 4 kJ/mol (16%) too strongly, which by itself makes the side with HF too high.", "smiles": "C[Si](F)(F)O[SiH3] + F >> C[Si](F)(F)F + O[SiH3]", "free_energy_at_25_C_kJ_per_mol": {"ωB97M-V": -22.4, "PBE0-D3(BJ)": -21.0, "r²SCAN-D4": -25.9, "LC-ωPBE-D3(BJ)": -18.9, "CCSD(T)": -21.4, "ωB97M-V in C-PCM": -18.6}, "energy_without_thermal_terms_by_ωB97M-V_kJ_per_mol": -18.8}, "other_saddles_or_held_points": {"about": "These are the structures' own B3LYP-D4 energies, with no thermal terms, above the reactants' complex. None is on the paths above.", "list": [{"between": ["the products' complex", "an adduct"], "is_a_saddle": true, "energy_kJ_per_mol": 40.0, "changing_bonds_ang": ["Si–O 2.37"]}, {"between": ["intermediate 2", "an adduct"], "is_a_saddle": true, "energy_kJ_per_mol": 47.8, "changing_bonds_ang": ["Si–O 2.97"]}]}, "starts_in_the_search": 10206, "series": ["Si–OSiH₃, with F or CH₃ on the centre, in which what changes is the number of CH₃ groups on the centre", "Si(CH₃)F₂–OSiH₃ with each etchant"], "structures_ang": {"the separate cluster": ["C -0.012 0.998 1.955", "Si -0.721 0.014 0.593", "F -1.211 -1.431 1.115", "F -2.076 0.685 0.035", "O 0.274 -0.210 -0.646", "Si 0.730 -0.794 -2.125", "H 0.265 2.000 1.593", "H 0.892 0.505 2.346", "H -0.739 1.106 2.775", "H -0.249 -0.353 -3.145", "H 2.070 -0.247 -2.428", "H 0.777 -2.272 -2.069"], "the reactants' complex": ["C -1.705 -1.831 -0.436", "Si 0.033 -1.718 -0.969", "F 0.171 -0.744 -2.255", "F 0.572 -3.130 -1.529", "O 1.048 -1.198 0.156", "Si 2.516 -1.022 0.899", "F -2.531 1.639 -0.227", "O -0.863 1.053 1.950", "O 1.148 2.153 0.420", "O -0.589 2.037 -1.606", "H -2.076 -0.831 -0.164", "H -2.333 -2.234 -1.245", "H -1.789 -2.490 0.442", "H 2.291 -0.352 2.197", "H 3.099 -2.366 1.114", "H 3.414 -0.217 0.041", "H -0.367 1.239 -2.115", "H -1.561 1.168 1.274", "H -0.738 0.093 2.014", "H 1.343 3.048 0.737", "H 0.505 1.779 1.072", "H 0.138 2.126 -0.925", "H -1.728 1.797 -0.846"], "saddle 1": ["C 0.129 -1.664 -2.625", "Si 0.730 -0.663 -1.202", "F 2.230 -0.187 -1.700", "F 1.251 -1.437 0.123", "O 0.126 0.835 -0.897", "Si -1.378 1.544 -0.855", "F -1.203 -1.279 -0.306", "O -1.275 -1.128 2.045", "O 1.686 2.041 1.161", "O 0.628 0.307 2.976", "H -0.013 -2.713 -2.321", "H 0.849 -1.630 -3.456", "H -0.841 -1.286 -2.979", "H -2.259 0.965 -1.893", "H -1.152 2.980 -1.141", "H -1.986 1.411 0.486", "H -1.245 -1.195 0.913", "H -2.108 -0.701 2.310", "H -0.507 -0.536 2.394", "H 1.298 1.721 0.323", "H 2.645 1.957 1.043", "H 1.347 -0.269 3.281", "H 1.047 0.927 2.322"], "intermediate 1": ["C 0.486 -0.274 -3.032", "Si 1.068 -0.227 -1.263", "F 2.492 0.696 -1.603", "F 2.045 -1.413 -0.656", "O 0.551 0.962 -0.184", "Si 1.296 2.370 0.287", "F -0.291 -1.215 -0.748", "O -0.396 -2.621 1.486", "O -1.851 -0.953 2.646", "O -1.980 0.777 0.845", "H 0.547 -1.307 -3.412", "H 1.074 0.374 -3.696", "H -0.573 0.024 -3.089", "H 2.594 2.106 0.948", "H 0.375 2.994 1.268", "H 1.481 3.301 -0.851", "H -0.264 -2.157 0.622", "H -1.237 -1.699 2.217", "H 0.487 -2.692 1.885", "H -2.733 -1.335 2.802", "H -1.943 -0.194 1.913", "H -2.151 1.671 1.183", "H -1.079 0.812 0.432"], "saddle 2": ["C 2.356 1.623 -0.059", "Si 0.825 1.488 0.979", "F -0.658 1.772 0.305", "F 0.842 3.071 1.577", "O 0.583 -0.293 0.481", "Si 0.410 -1.632 1.463", "F 0.856 0.920 2.526", "O 0.355 -0.731 -1.884", "O -2.926 0.095 0.110", "O -2.174 -1.103 -2.210", "H 2.140 1.317 -1.095", "H 3.118 0.926 0.326", "H 2.776 2.638 -0.068", "H 0.190 -2.775 0.546", "H 1.636 -1.863 2.260", "H -0.759 -1.487 2.359", "H -2.142 0.653 0.272", "H -2.529 -0.738 -1.357", "H 0.631 0.043 -2.404", "H -2.969 -0.502 0.873", "H 0.477 -0.490 -0.726", "H -0.640 -0.884 -2.069", "H -2.400 -2.046 -2.206"], "intermediate 2": ["C 2.373 1.641 -0.032", "Si 0.850 1.576 1.010", "F -0.623 1.813 0.332", "F 0.884 3.127 1.628", "O 0.593 -0.306 0.465", "Si 0.386 -1.667 1.440", "F 0.834 0.923 2.509", "O 0.378 -0.724 -2.011", "O -2.908 0.103 0.115", "O -2.251 -1.200 -2.207", "H 2.149 1.315 -1.059", "H 3.122 0.942 0.374", "H 2.806 2.650 -0.061", "H 0.174 -2.793 0.505", "H 1.604 -1.883 2.248", "H -0.796 -1.485 2.308", "H -2.129 0.666 0.273", "H -2.548 -0.797 -1.353", "H 0.585 0.073 -2.524", "H -2.962 -0.470 0.896", "H 0.516 -0.454 -0.566", "H -0.593 -0.904 -2.165", "H -2.445 -2.147 -2.124"], "saddle 3": ["C -1.355 1.108 -2.410", "Si 0.374 1.304 -1.829", "F 0.662 1.931 -0.363", "F 1.540 0.287 -2.293", "O -0.099 -0.507 -0.557", "Si 0.750 -1.936 -0.462", "F 0.914 2.594 -2.687", "O -1.904 -0.028 1.245", "O 1.841 0.822 2.063", "O -0.244 -0.429 3.345", "H -2.048 1.092 -1.556", "H -1.632 1.929 -3.087", "H -1.461 0.151 -2.944", "H 0.083 -2.795 0.546", "H 2.150 -1.679 -0.051", "H 0.737 -2.600 -1.785", "H -0.833 -0.339 0.122", "H -1.390 -0.211 2.076", "H -2.633 -0.668 1.242", "H 2.558 0.226 1.798", "H 1.472 1.154 1.225", "H -0.037 -1.372 3.440", "H 0.556 -0.032 2.919"], "the products' complex": ["C -1.854 -0.964 -0.589", "Si -0.957 -0.784 -2.158", "F 0.372 -1.664 -2.286", "F -0.553 0.713 -2.541", "O 1.261 0.282 -0.134", "Si 2.732 0.331 -0.886", "F -1.858 -1.266 -3.396", "O 0.785 -1.103 2.077", "O -0.554 2.213 0.571", "O -1.160 0.681 2.781", "H -2.207 -2.002 -0.485", "H -1.210 -0.714 0.263", "H -2.728 -0.293 -0.588", "H 3.729 1.066 -0.065", "H 2.534 1.044 -2.168", "H 3.248 -1.037 -1.139", "H -1.278 2.205 -0.073", "H -1.004 1.304 2.027", "H 0.056 -0.525 2.420", "H 0.112 1.578 0.215", "H 1.131 -0.298 0.673", "H 0.369 -1.960 1.898", "H -0.966 1.194 3.580"], "saddle 4": ["C 2.337 1.283 1.537", "Si 1.166 1.437 0.104", "F -0.411 1.867 0.353", "F 1.527 3.047 -0.270", "O 0.582 -0.351 0.309", "Si -0.027 -1.105 1.673", "F 1.578 0.985 -1.412", "O 0.356 -1.646 -1.722", "O -2.061 -1.094 -2.456", "O -2.806 0.665 -0.522", "H 2.990 0.407 1.402", "H 1.778 1.129 2.475", "H 2.959 2.180 1.660", "H -0.954 -2.162 1.208", "H 1.075 -1.712 2.455", "H -0.740 -0.114 2.507", "H -2.367 -0.441 -1.772", "H -1.997 1.089 -0.181", "H -0.589 -1.464 -2.059", "H -2.109 -0.623 -3.303", "H 0.498 -0.997 -0.704", "H 0.409 -2.596 -1.527", "H -3.196 0.218 0.244"]}, "run_times": ["search by a learned potential (OrbMol-v2) plus a model of solvation, 3 runs (11 to 23 atoms): 91 to 1,774 s each on 16 vCPUs (AMD EPYC).", "convergence of saddles, with the descents to their ends, by B3LYP-D4 in C-PCM water, in PySCF, 6 runs (23 atoms): 314 to 780 s each on 8 vCPUs (AMD EPYC, Intel Xeon).", "relaxation of the lowest candidates by B3LYP-D4 in C-PCM water, in PySCF, 4 runs (23 atoms): 279 to 418 s each on 8 vCPUs (AMD EPYC, Intel Xeon).", "vibrations by B3LYP-D4 in C-PCM water, in PySCF, 8 runs (23 atoms): 392 to 898 s each on 16 vCPUs (AMD EPYC, Intel Xeon).", "def2-TZVPD single points in PySCF, in four functionals in SMD water, and in ωB97M-V also in C-PCM and a vacuum, 15 runs (2 to 23 atoms): 11 to 1,055 s each on 4 vCPUs (AMD EPYC, Intel Xeon).", "relaxation of the lowest candidates by B3LYP-D4 in C-PCM water, in PySCF, 5 runs (2 to 12 atoms): 12 to 420 s each on 4 vCPUs (AMD EPYC).", "vibrations by B3LYP-D4 in C-PCM water, in PySCF, 5 runs (2 to 12 atoms): 7 to 296 s each on 4 vCPUs (AMD EPYC).", "search by a learned potential (OrbMol-v2) plus a model of solvation, 3 runs (2 to 8 atoms): 11 to 21 s each on 4 vCPUs (AMD EPYC)."]}